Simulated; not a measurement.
{"formula": "C15H10BF2NO", "space_group": "P-1", "property": "relaxed structure and formation energy", "method": {"name": "r²SCAN+rVV10", "program": "dft", "known_error": "On molecular and organic crystals with hydrogen in our tests, none with a Hubbard U, it put 14 formation energies 0.1 eV per atom below their measured enthalpies, and made volumes 5% too small, on average. Its competing phases and elements may have used any of our builds. Put on one zero, their energies agreed within 0.13 meV per atom in nine of ten, but about one magnetic run in fifty ended in another state."}, "notes": ["The hull is built from a list of measured and predicted phases of these elements, in the same method. Most of those were relaxed by a learned potential and then loosely by DFT, which in a few left the potential's cell as it was.", "The formation energy leaves out zero-point energy, which matters with so much hydrogen.", "The cohesive energy is relative to free atoms, and not to free molecules.", "An organic compound can lie far above the hull and still keep, since its bonds change only over high barriers.", "The groups are judged by their atoms' distances, and leave out bonds to metals.", "A label such as C1 counts that element's sites, in the structure's order.", "The formation energy is relative to graphite, H₂ molecules, α-rhombohedral B, O₂ molecules, N₂ molecules and F₂ molecules.", "Our list of phases has no other structure of this formula, so none was compared.", "In a crystal of molecules, the gap in r²SCAN+rVV10 was typically 35 to 45% narrower than by G₀W₀ in our tests."], "values": {"formation_energy_eV_per_atom": -0.376, "energy_above_hull_meV_per_atom": 175, "cohesive_energy_eV_per_atom": 5.53, "band_gap_eV": 2.16, "gap_is_direct": true, "least_direct_gap_eV": 2.16, "density_g_per_cm3": 1.64, "volume_Å3_per_atom": 9.09, "magnetic_order": "none", "covalent_groups_of_non_metals_per_formula_unit": {"C15H10BF2NO": 1}, "dimensions_of_bonding": 0, "is_polar": false, "nearest_neighbours_Å": {"C–H": 1.08, "C–O": 1.33, "C–N": 1.35, "C–C": 1.36, "B–F": 1.39}, "neighbours": {"C1, C2, C3, C4, C8, C10, C11, C13, C14 and C15": "1 H at 1.08 Å and 2 C at 1.36 to 1.41 Å (C–C–C 120 to 122°)", "C5": "1 O at 1.33 Å and 2 C at 1.40 and 1.41 Å", "C6 and C12": "3 C at 1.41 to 1.45 Å", "C7 and C9": "1 N at 1.35 to 1.39 Å and 2 C at 1.41 to 1.45 Å", "H1, H2, H3, H4, H5, H6, H7, H8, H9 and H10": "1 C at 1.08 Å", "B": "2 F at 1.39 and 1.40 Å, 1 O at 1.44 Å and 1 N at 1.59 Å", "O": "1 C at 1.33 Å and 1 B at 1.44 Å (C–O–B 124°)", "N": "2 C at 1.35 and 1.39 Å (121° apart) and 1 B at 1.59 Å", "F1 and F2": "1 B at 1.39 to 1.40 Å"}, "lowest_mixture_of_other_formulas": [{"formula": "C", "share_of_atoms": 0.45}, {"formula": "CH4", "space_group": "I-43m", "share_of_atoms": 0.25, "formation_energy_eV_per_atom": -0.258, "structure_is_from": "the Materials Project"}, {"formula": "NH4BF4", "space_group": "Pnma", "share_of_atoms": 0.133, "formation_energy_eV_per_atom": -1.911, "structure_is_from": "the Materials Project"}, {"formula": "NH4B3O5", "space_group": "C2/c", "share_of_atoms": 0.087, "formation_energy_eV_per_atom": -1.793, "structure_is_from": "the Materials Project"}, {"formula": "NH4F", "space_group": "P-43m", "share_of_atoms": 0.08, "formation_energy_eV_per_atom": -0.962, "structure_is_from": "our own calculations"}], "energy_above_that_mixture_meV_per_atom": 175}, "structure": {"cell": {"a": 7.093, "b": 8.525, "c": 9.135, "alpha": 96.81, "beta": 95.9, "gamma": 91.75}, "sites": [["C", "2i", 0.1023, 0.4215, 0.322], ["C", "2i", 0.1103, 0.2703, 0.366], ["C", "2i", 0.1409, 0.4469, 0.1814], ["C", "2i", 0.1529, 0.1447, 0.2666], ["C", "2i", 0.1878, 0.3208, 0.0818], ["C", "2i", 0.193, 0.1663, 0.1224], ["C", "2i", 0.241, 0.0362, 0.0168], ["C", "2i", 0.2701, 0.8844, 0.0602], ["C", "2i", 0.2987, 0.9389, 0.7708], ["C", "2i", 0.3057, 0.9614, 0.6211], ["C", "2i", 0.3162, 0.7627, 0.9614], ["C", "2i", 0.3311, 0.786, 0.813], ["C", "2i", 0.3493, 0.8378, 0.5211], ["C", "2i", 0.3751, 0.6617, 0.7076], ["C", "2i", 0.386, 0.6879, 0.5634], ["H", "2i", 0.0636, 0.5207, 0.3968], ["H", "2i", 0.0781, 0.2504, 0.4758], ["H", "2i", 0.1313, 0.5631, 0.1456], ["H", "2i", 0.1493, 0.0272, 0.3003], ["H", "2i", 0.2577, 0.8656, 0.1735], ["H", "2i", 0.2785, 0.0749, 0.5843], ["H", "2i", 0.3421, 0.6468, 0.995], ["H", "2i", 0.3581, 0.8567, 0.4069], ["H", "2i", 0.3984, 0.5463, 0.7433], ["H", "2i", 0.4201, 0.5947, 0.4806], ["B", "2i", 0.2348, 0.2327, 0.8241], ["O", "2i", 0.2315, 0.3516, 0.9496], ["N", "2i", 0.2592, 0.0614, 0.8754], ["F", "2i", 0.0648, 0.2261, 0.7304], ["F", "2i", 0.3873, 0.2718, 0.749]], "relaxed_in": "r²SCAN+rVV10", "before_relaxation": {"source": "a measured one from the Crystallography Open Database", "space_group": "P-1", "cell": {"a": 7.466, "b": 8.63, "c": 9.342, "alpha": 97.71, "beta": 95.63, "gamma": 92.61}, "sites": [["C", "2i", 0.1024, 0.4155, 0.3112], ["C", "2i", 0.1102, 0.2672, 0.3516], ["C", "2i", 0.1407, 0.4412, 0.1757], ["C", "2i", 0.1542, 0.1444, 0.2542], ["C", "2i", 0.1874, 0.3172, 0.0773], ["C", "2i", 0.1944, 0.1657, 0.1148], ["C", "2i", 0.2435, 0.0363, 0.0099], ["C", "2i", 0.2735, 0.8877, 0.0524], ["C", "2i", 0.3005, 0.9378, 0.7687], ["C", "2i", 0.3067, 0.9578, 0.6235], ["C", "2i", 0.3186, 0.7683, 0.9545], ["C", "2i", 0.3324, 0.7892, 0.8095], ["C", "2i", 0.3479, 0.8365, 0.5245], ["C", "2i", 0.375, 0.6656, 0.7044], ["C", "2i", 0.3833, 0.6901, 0.5649], ["H", "2i", 0.071, 0.4983, 0.3766], ["H", "2i", 0.0857, 0.2506, 0.4442], ["H", "2i", 0.1355, 0.5411, 0.1493], ["H", "2i", 0.1573, 0.0449, 0.2817], ["H", "2i", 0.2625, 0.8715, 0.1476], ["H", "2i", 0.2826, 0.0541, 0.5939], ["H", "2i", 0.3407, 0.6716, 0.984], ["H", "2i", 0.3524, 0.8519, 0.4282], ["H", "2i", 0.3972, 0.5678, 0.7313], ["H", "2i", 0.4125, 0.6095, 0.4963], ["B", "2i", 0.2359, 0.2321, 0.8236], ["O", "2i", 0.2311, 0.3477, 0.948], ["N", "2i", 0.2604, 0.061, 0.8732], ["F", "2i", 0.0766, 0.2218, 0.7334], ["F", "2i", 0.3808, 0.2722, 0.7545]]}}, "measured": ["Measured at 295 K: a = 7.466 Å, b = 8.630 Å, c = 9.342 Å, α = 97.71°, β = 95.63° and γ = 92.61° (Yang and Xia, Acta Crystallographica E, 2011; COD 2230142). The relaxed volume is 8.0% smaller. In the measured cell, the relaxed fractional coordinates put every atom but H within 0.14 Å of its measured place, and every H within 0.31 Å. A measured place of H is often rough, above all where it was found with X-rays, which hardly see H and put it too near the atom that it is bonded to."], "notes_on_the_results": {"notes": ["DFT reaches this structure both by itself and after a learned potential has taken the relaxation's first steps. No distortion of lower symmetry was looked for, except any that an order of spins or orbitals brings, so the crystal may be unstable against one.", "Its volume ends 8% smaller than in the measured structure from which it began. The calculation leaves out thermal and zero-point expansion.", "The strongest bonds, judged by their lengths, form separate C₁₅H₁₀BONF₂ groups, and the shortest contact between those is H–H at 2.04 Å. Between atoms other than H it is C–C at 3.23 Å.", "The NH₄F in the mixture lies 11 meV per atom below a measured form, which is in space group P6_3mc (COD 2107259).", "No moments survive from a start with parallel spins.", "The band gap is direct, at the zone-boundary point k = (0.5, 0, 0). Here k is in the reciprocal axes of the conventional cell."]}, "run_times": {"relaxation_and_ground_state": ["The learned potential PET-MAD, first guess at the structure, which DFT may not use (60 atoms): 65 s on 4 vCPUs (AMD EPYC).", "r²SCAN+rVV10 single point, 2 runs (60 atoms, spin-polarised): 14 s (18 k-points) and 16 s (16 k-points) on 16 vCPUs (AMD EPYC).", "r²SCAN+rVV10 relaxation, 5 runs (60 atoms): from 13 s (12 k-points, 6 steps) to 32 s (16 k-points, 13 steps) on 16 vCPUs (AMD EPYC), summing to 1.8 min.", "r²SCAN+rVV10 single point with band energies, 2 runs (60 atoms, 24 k-points): 19 s (bands at 54 k-points) and 26 s (bands at 85 k-points) on 16 vCPUs (AMD EPYC).", "Together these used 53 vCPU-minutes."]}}